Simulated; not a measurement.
{"formula": "BaSrPd2P2", "space_group": "P-3m1", "property": "electric field gradients and quadrupole couplings", "method": {"name": "r²SCAN", "program": "dft", "known_error": "In our tests on 74 crystals, 83 quadrupole couplings of various elements lay typically 10% from the measured ones, and within 25% four times in five, though small ones can be far off."}, "notes": ["The gradients are for atoms at rest. Vzz is the tensor's principal value of largest size. A coupling is the size of eQVzz/h, for the isotope's tabulated quadrupole moment Q (Stone, IAEA, INDC(NDS)-0833, 2021)."], "caution": "Some of these results are doubtful; see the notes after them.", "values": {"sites": {"Ba": {"Vzz_1e21_V_per_m2": -10.9, "asymmetry": 0.0, "Vzz_axis": "along c", "isotope": "137Ba", "quadrupole_coupling_size_MHz": 62.3, "highest_NQR_line_MHz": 31.1}, "Sr": {"Vzz_1e21_V_per_m2": -2.97, "asymmetry": 0.0, "isotope": "87Sr", "quadrupole_coupling_size_MHz": 21.9, "highest_NQR_line_MHz": 3.65}, "Pd": {"Vzz_1e21_V_per_m2": null}, "P": {"Vzz_1e21_V_per_m2": -5.54, "asymmetry": 0.0}}}, "structure": {"cell": {"a": 4.173, "c": 9.236}, "sites": [["Ba", "1a", 0, 0, 0], ["Sr", "1b", 0, 0, 0.5], ["Pd", "2d", "1/3", "2/3", 0.2605], ["P", "2d", "1/3", "2/3", 0.7396]], "relaxed_in": "r²SCAN", "starting_structure": "a calculated one from the Alexandria database"}, "ground_state": {"method": "r²SCAN", "program": "dft", "energy_above_hull_meV_per_atom": 18, "magnetic_order": "none"}, "notes_on_the_results": {"notes": ["In 10²¹ V/m², Vzz comes out as +6.89 (asymmetry 0.00) at Pd. That isn't given as a value, since it's what is left of large parts that cancel, on which our codes have disagreed.", "At Sr and P, a coarser mesh of k-points may change the gradient by up to a quarter, or by 0.04 × 10²¹ V/m² where it is small."]}, "run_times": {"this_property": ["r²SCAN single point with electric field gradients (6 atoms, 3,087 k-points): 13 s on 16 vCPUs (AMD EPYC).", "r²SCAN single point with electric field gradients (6 atoms, 1,575 k-points): 18 s on 4 vCPUs (AMD EPYC).", "Together these used 4.7 vCPU-minutes."]}}